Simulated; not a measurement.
{"formula": "Sr2NiSn6", "space_group": "Amm2", "property": "plasma frequency and Fermi velocity", "method": {"name": "r²SCAN", "program": "The DFT code and BoltzTraP2 26.3.1", "known_error": "In our tests on 28 metals, its plasma frequencies missed the measured ones by 13% in the median and were mostly too high, most of all in the magnets Fe and FeSn, at 1.7 and 2.6 times the measured."}, "notes": ["BoltzTraP2 interpolated the bands from 2645 irreducible k-points. The sums over the Fermi surface are at 300 K, without spin–orbit coupling. The plasma frequency is Drude's, unscreened. All electrons are taken to have one mean free path λ, which isn't calculated. Correlations that make electrons heavier are left out.", "The remaining notes are on the crystal's structure and ground state.", "r²SCAN puts grey tin, the reference for Sn, about 0.1 eV per atom too far below white tin, the metal (against the real difference in Mehl et al., arXiv:2010.07168). So a metal's formation energy can be about 0.1 eV too high for each Sn atom, as our fit to measured intermetallics also finds, with a wide scatter. That changes its energy above the hull only where elemental Sn is a competing phase."], "structure": {"cell": {"a": 4.532, "b": 4.472, "c": 24.915}, "sites": [["Sr", "2a", 0, 0, 0], ["Sr", "2a", 0, 0, 0.3332], ["Ni", "2b", 0.5, 0, 0.5572], ["Sn", "2a", 0, 0, 0.6072], ["Sn", "2a", 0, 0, 0.7229], ["Sn", "2b", 0.5, 0, 0.1077], ["Sn", "2b", 0.5, 0, 0.2236], ["Sn", "2b", 0.5, 0, 0.4553], ["Sn", "2b", 0.5, 0, 0.8842]], "relaxed_in": "r²SCAN", "starting_structure": "a calculated one from the Alexandria database"}, "values": {"plasma_frequency_eV": 4.32, "rms_fermi_velocity_1e5_m_per_s": 7.21, "resistivity_times_mean_free_path_1e-16_ohm_m2": 20.2, "lowest_plasma_frequency_eV": 1.57, "highest_plasma_frequency_eV": 5.43, "resistivity_times_mean_free_path_along_best_axis_1e-16_ohm_m2": 13.5, "resistivity_times_mean_free_path_along_worst_axis_1e-16_ohm_m2": 118}, "ground_state": {"method": "r²SCAN", "program": "dft", "energy_above_hull_meV_per_atom": 46, "magnetic_order": "none"}, "notes_on_the_results": {"notes": ["The plasma frequency is 5.43 eV along a, 4.91 along b and 1.57 along c, with a root mean square of 4.32. On their own k-mesh, these sums have 0.39 states per eV and atom at the Fermi level.", "The resistivity times λ is 13.5 × 10⁻¹⁶ Ω m² along a, 15.2 along b and 118 along c, with a harmonic mean of 20.2."]}, "run_times": {"this_property": ["r²SCAN single point with band energies, 10 runs (9 atoms, 243 k-points): from 20 s (bands at 79 k-points) to 89 s (bands at 1,322 k-points) on 16 vCPUs, summing to 6.5 min.", "BoltzTraP2, band interpolation and Boltzmann transport, 5 runs (9 atoms, 6 bands): from 4 s (79 irreducible k-points) to 36 s (2,645 irreducible k-points) on 4 vCPUs (Intel Xeon), summing to 57 s.", "Together these used 1.8 vCPU-hours."]}}